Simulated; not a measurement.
{"formula": "CrTa2O6", "space_group": "P2_1/c", "property": "orbital make-up of the electronic states", "method": {"name": "r²SCAN+U (U = 1 eV on Cr), with Löwdin's projections of the states", "program": "our DFT code", "known_error": "In our tests on eleven compounds of Cr to Ni, VASP's U, which acts on other orbitals than our DFT code's, gave the d states 1 to 9 points more of the valence edge, in one made the lowest empty state another band's, and moved the d states' centre up by up to 0.4 eV and the anion's p down by up to 0.6 in the five where those were compared, while another choice of orbitals often changes a share by 10 to 60% of itself."}, "notes": ["Our DFT code projects the states on free atoms' orbitals, made orthogonal by Löwdin's method, and our own script averages over energy, so counts and shares are approximate.", "A shell's centre is the mean energy of the middle 80% of its filled states, over all its element's atoms, and its marks are the means around their 10% and 90% points. Its count includes its share of the bonds, so a formally empty shell has one too.", "What a shell has below the lowest energy that is counted, as in the 2s bands of N, O and F, is left out, so its count can be short.", "Energies are from the valence-band top, and states are counted down to −12 eV. A shell may have gaps between its marks, so its centre is a mean and needn't be a level. Weight in a distant band can pull a mark far out, and the centre too.", "The U lowers the filled states of the shell that it acts on and raises the empty ones, so these figures depend on its size.", "The shares of the highest filled and the lowest empty state are means over any states that are degenerate with them. Those within 0.3 eV can differ, since a flatter band nearby can outweigh that state.", "The rest of the states lies in shells that aren't named, such as most elements' outer s, or in no orbital, as between the atoms. Most metals' empty p shells aren't projected on, so their neighbours' counts and shares take in part of that weight.", "These states are calculated without spin–orbit coupling, which would split Ta 5d.", "The remaining notes are on the crystal's structure and ground state.", "In our tests on oxides, the gap in r²SCAN with a U missed measured ones by 0.5 eV on average, and was about as often too wide as too narrow.", "r²SCAN+U can choose the wrong magnetic order, or give one to a crystal that really has none.", "With a U, an order of the d orbitals can distort a crystal far more than it really does."], "caution": "The crystal's structure or ground state is in some doubt; see the notes after the results.", "values": {"filled_shells": {"Cr 3d": {"electrons_per_atom": 4.3, "centre_eV": -2.65, "lower_mark_eV": -6.6, "upper_mark_eV": -0.5}, "Ta 5d": {"electrons_per_atom": 2.3, "centre_eV": -7.06, "lower_mark_eV": -8.5, "upper_mark_eV": -4.1}, "O 2p": {"electrons_per_atom": 4.9, "centre_eV": -5.82, "lower_mark_eV": -8.1, "upper_mark_eV": -4.0}}, "shares_within_0.3_eV_of_the_valence_band_top_percent": {"Cr 3d": 64, "O 2p": 15, "Ta 5d": 15, "the rest": 6}, "shares_within_0.3_eV_of_the_conduction_band_bottom_percent": {"Ta 5d": 69, "Cr 3d": 18, "O 2p": 9, "the rest": 3}, "shares_of_the_highest_filled_state_percent": {"Cr 3d": 70, "O 2p": 18, "Ta 5d": 4, "the rest": 8}, "shares_of_the_lowest_empty_state_percent": {"Ta 5d": 80, "Cr 3d": 11, "O 2p": 6, "the rest": 2}}, "structure": {"cell": {"a": 4.748, "b": 4.756, "c": 10.318, "beta": 116.14}, "sites": [["Cr", "2a", 0, 0, 0], ["Ta", "4e", 0.3322, 0.0163, 0.3326], ["O", "4e", 0.0266, 0.1867, 0.8264], ["O", "4e", 0.3103, 0.6893, 0.9989], ["O", "4e", 0.3912, 0.226, 0.1839]], "relaxed_in": "r²SCAN+U (U = 1 eV on Cr)", "starting_structure": "a calculated one from the Materials Project"}, "ground_state": {"method": "r²SCAN+U", "program": "our DFT code", "energy_above_hull_meV_per_atom": 22, "magnetic_order": "antiferromagnetic"}, "notes_on_the_results": {"notes": ["The remaining notes are on the crystal's structure and ground state.", "The crystal's relaxation began in space group C2/m with 18 atoms in the primitive cell, and didn't keep that symmetry.", "The lowest calculated mixture of competing phases rests on the fitted energy of Cr, with which that metal's compounds are usually off by 0.1 eV for each of its atoms, and seldom by over 0.3. Alloys and other metal-rich compounds of Cr are left out in r²SCAN+U, and one of them might lower the mixture.", "The electrons with a U may settle in several states, and this is the lowest that a search found in this cell."]}, "run_times": {"this_property": ["Our DFT code, r²SCAN+U single point with density of states (36 atoms, 96 k-points, 504-point k-mesh for the density of states, spin-polarised): 8.2 min on 16 vCPUs (Intel Xeon)."]}}